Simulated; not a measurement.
{"formula": "Ba3Cu", "space_group": "P4/mmm", "property": "plasma frequency and Fermi velocity", "method": {"name": "r²SCAN", "program": "The DFT code and BoltzTraP2 26.3.1", "known_error": "In our tests on 28 metals, its plasma frequencies missed the measured ones by 13% in the median and were mostly too high, most of all in the magnets Fe and FeSn, at 1.7 and 2.6 times the measured."}, "notes": ["BoltzTraP2 interpolated the bands from 288 irreducible k-points. The sums over the Fermi surface are at 300 K, without spin–orbit coupling. The plasma frequency is Drude's, unscreened. All electrons are taken to have one mean free path λ, which isn't calculated. Correlations that make electrons heavier are left out.", "These are the figures of the magnetic order that is given, and can change much with that order."], "caution": "The crystal's structure or ground state is in some doubt; see the notes after the results.", "values": {"plasma_frequency_eV": 2.68, "rms_fermi_velocity_1e5_m_per_s": 4.33, "resistivity_times_mean_free_path_1e-16_ohm_m2": 30.7, "lowest_plasma_frequency_eV": 2.24, "highest_plasma_frequency_eV": 2.87, "resistivity_times_mean_free_path_along_best_axis_1e-16_ohm_m2": 26.5, "resistivity_times_mean_free_path_along_worst_axis_1e-16_ohm_m2": 44.6, "spin_polarisation_of_current_percent": 15}, "structure": {"cell": {"a": 4.077, "c": 11.147}, "sites": [["Ba", "1a", 0, 0, 0], ["Ba", "2h", 0.5, 0.5, 0.3343], ["Cu", "1b", 0, 0, 0.5]], "relaxed_in": "r²SCAN", "starting_structure": "a calculated one from the Alexandria database"}, "ground_state": {"method": "r²SCAN", "program": "dft", "energy_above_hull_meV_per_atom": 69, "magnetic_order": "ferromagnetic", "kind_of_order_is_decided_in_this_method": false}, "notes_on_the_results": {"notes": ["The plasma frequency is 2.87 eV in the ab plane and 2.24 along c, with a root mean square of 2.68.", "The resistivity times λ is 26.5 × 10⁻¹⁶ Ω m² in the ab plane and 44.6 along c, with a harmonic mean of 30.7.", "The mean plasma frequency is 2.03 eV for the majority spin and 1.74 eV for the minority spin, which add in squares. In these sums the two spins have 0.35 and 0.33 states per eV and atom, with root-mean-square velocities of 4.56 and 4.06 × 10⁵ m/s. With one relaxation time, the current's spin polarisation is 15%, in favour of the majority spin.", "The remaining notes are on the crystal's structure and ground state.", "Another structure of this formula, one from Alexandria in space group Cmcm, lies 13 meV per atom below the crystal.", "DFT often gives a metal weak moments that the real one lacks, so this one's may not be real."]}, "run_times": {"this_property": ["r²SCAN single point with band energies, 5 runs (4 atoms, 1,152 k-points, spin-polarised): from 15 s (bands at 50 k-points) to 39 s (bands at 115 k-points) on 16 vCPUs, summing to 2.1 min.", "BoltzTraP2, band interpolation and Boltzmann transport, 3 runs (4 atoms, 11 bands): from 5 s (50 irreducible k-points) to 5 s (288 irreducible k-points) on 4 vCPUs (AMD EPYC), summing to 15 s.", "Together these used 35 vCPU-minutes."]}}